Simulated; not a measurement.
{"formula": "La3Al2Si3", "space_group": "Cmcm", "property": "orbital make-up of the electronic states", "method": {"name": "r²SCAN, with Löwdin's projections of the states", "program": "our DFT code", "known_error": "In our tests on 61 crystals, our DFT code and VASP agreed within 0.05 eV on a centre and 1 point on a share nine times in ten, but another choice of orbitals often changes a share by 10 to 60% of itself, and typically moves a centre by 0.1 eV, or by 0.3 for an early metal's d and 0.7 for a metal's p."}, "notes": ["Our DFT code projects the states on free atoms' orbitals, made orthogonal by Löwdin's method, and our own script averages over energy, so counts and shares are approximate.", "A shell's centre is the mean energy of the middle 80% of its filled states, over all its element's atoms, and its marks are the means around their 10% and 90% points. Its count includes its share of the bonds, so a formally empty shell has one too.", "Energies are from the Fermi level, and states are counted down to −12 eV, or −17 for La 5d, Al 3p and Si 3p. A shell may have gaps between its marks, so its centre is a mean and needn't be a level. Weight in a distant band can pull a mark far out, and the centre too.", "Densities of states are of both spins, and are converged to about 5%, except beside narrow peaks and in dips. Those at the Fermi level are averaged over about 0.1 eV, so beside a steep edge they take in its tail.", "The rest of the states lies in shells that aren't named, such as most elements' outer s, or in no orbital, as between the atoms. Most metals' empty p shells aren't projected on, so their neighbours' counts and shares take in part of that weight.", "The d shell of La is wide enough to take in part of the neighbours' states, so its weight in the filled states and at the Fermi level can be too high.", "The f shell of La is empty in the free atom, so its count is mixed in from other states, and its weight in the filled states and at the Fermi level depends much on the projection."], "caution": "The crystal's structure or ground state is in some doubt; see the notes after the results.", "structure": {"cell": {"a": 4.267, "b": 11.472, "c": 15.777}, "sites": [["La", "4c", 0, 0.0425, 0.25], ["La", "8f", 0, 0.3481, 0.0917], ["Al", "8f", 0, 0.3632, 0.6192], ["Si", "4c", 0, 0.7627, 0.25], ["Si", "8f", 0, 0.0681, 0.0556]], "relaxed_in": "r²SCAN", "starting_structure": "a calculated one from the Alexandria database"}, "values": {"filled_shells": {"La 5d": {"electrons_per_atom": 2.3, "centre_eV": -1.94, "lower_mark_eV": -6.6, "upper_mark_eV": -0.3}, "La 4f": {"electrons_per_atom": 0.1, "centre_eV": -1.6, "lower_mark_eV": -5.1, "upper_mark_eV": -0.2}, "Al 3p": {"electrons_per_atom": 2.1, "centre_eV": -3.08, "lower_mark_eV": -8.3, "upper_mark_eV": -0.7}, "Si 3p": {"electrons_per_atom": 2.9, "centre_eV": -2.89, "lower_mark_eV": -6.1, "upper_mark_eV": -1.1}}, "states_at_the_fermi_level_per_eV_per_atom": 0.42, "mean_states_per_eV_per_atom_in_ranges_from_the_fermi_level": {"−1.5 to 0 eV": 0.56, "−0.3 to 0 eV": 0.46, "0 to 0.3 eV": 0.4, "0 to 1.5 eV": 0.58}, "shares_at_the_fermi_level_percent": {"La 5d": 53, "Si 3p": 15, "Al 3p": 13, "La 4f": 7, "the rest": 12}, "states_at_the_fermi_level_per_eV_per_atom_of_its_element": {"La 5d": 0.6, "La 4f": 0.08, "Al 3p": 0.21, "Si 3p": 0.17}}, "ground_state": {"method": "r²SCAN", "program": "our DFT code", "energy_above_hull_meV_per_atom": 89, "magnetic_order": "ferromagnetic", "kind_of_order_is_decided_in_this_method": false}, "notes_on_the_results": {"notes": ["Within 1.5 eV of the Fermi level the density of states, per eV and atom and averaged over about 0.1 eV, is highest (0.90) at the upper end of that range. Within 1.5 eV of the Fermi level it is lowest (0.37) at −1.30 eV.", "The remaining notes are on the crystal's structure and ground state.", "The magnetic order is undecided, since a rougher run with opposed spins, which are slight within the atomic spheres, ended near or below parallel spins and wasn't followed up. DFT often gives a metal weak moments that the real one lacks, so this one's may not be real."]}, "run_times": {"this_property": ["Our DFT code, r²SCAN single point with density of states (16 atoms, 243 k-points, 1,445-point k-mesh for the density of states, spin-polarised): 2.1 min on 16 vCPUs (AMD EPYC)."]}}